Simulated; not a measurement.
{"formula": "Mg3Zr2TiN6", "space_group": "C2/m", "property": "Seebeck coefficient against doping and temperature", "of": {"carriers": "electrons"}, "method": {"name": "Boltzmann equation at a constant relaxation time, on r²SCAN's bands with spin–orbit coupling", "program": "The DFT code and BoltzTraP2 26.3.1", "known_error": "In our only tests with gaps over 1 eV in r²SCAN, on three oxides and TiCoSb, whose gaps reach 2.2 eV, it fell short of all 14 measured coefficients, typically by a third."}, "notes": ["BoltzTraP2 interpolated the bands from 561 k-points that symmetry leaves distinct, and misses further points near the edges by about 2 meV.", "Each mass is that of one parabolic band with as many electrons and the same conductivity or Seebeck coefficient. Those are of the electrons alone, and count the undoped crystal's own among them.", "The values without an axis are for grains of all orientations side by side. In so low a symmetry the axes are the conductivity's principal ones, which are found anew at each doping and temperature.", "While one sign of carrier conducts, the coefficient depends on how the relaxation time changes with energy, and not on its length. The second set of values has scattering in proportion to the density of states, which in doped crystals missed measurements by more, nearly always falling short, and sometimes had the wrong sign.", "The highest power factor is sought among the dopings of 10¹⁷ to 10²¹ per cm³ that give the coefficient the carriers' own sign, and leave the Fermi level within 0.5 eV of the gap.", "Doping only moves the Fermi level in the static crystal's bands, which is crude at 10²¹ per cm³. Phonon drag and polarons are left out, and whether the crystal can be so doped or so heated isn't calculated."], "caution": "Some of these results are doubtful; see the notes after them.", "values": {"net_doping_per_cm3": [1e+18, 1e+19, 1e+20, 1e+21], "seebeck_coefficient_microvolt_per_K": {"300 K": [-490, -300, -138, -40], "600 K": [-604, -407, -220, -74], "900 K": [-627, -463, -270, -102]}, "seebeck_coefficient_with_scattering_by_density_of_states_microvolt_per_K": {"300 K": [-388, -202, -81, -21], "600 K": [-515, -321, -150, -38], "900 K": [-568, -387, -201, -57]}, "seebeck_coefficient_by_axis_microvolt_per_K": {"best conducting": {"300 K": [-478, -288, -132, -40], "600 K": [-597, -400, -216, -77], "900 K": [-631, -463, -271, -110]}, "second": {"300 K": [-478, -288, -133, -39], "600 K": [-596, -399, -215, -72], "900 K": [-622, -458, -266, -100]}, "third": {"300 K": [-548, -350, -157, -39], "600 K": [-626, -428, -232, -71], "900 K": [-626, -471, -274, -95]}}, "conductivity_over_relaxation_time_1e18_per_ohm_m_s": {"300 K": [0.06, 0.6, 5.8, 48], "600 K": [0.056, 0.56, 5.4, 46], "900 K": [0.054, 0.52, 5.0, 43]}, "conductivity_over_relaxation_time_by_axis_1e18_per_ohm_m_s": {"best conducting": {"300 K": [0.08, 0.79, 7.1, 56], "600 K": [0.069, 0.69, 6.6, 55], "900 K": [0.066, 0.62, 6.1, 52]}, "second": {"300 K": [0.069, 0.68, 6.1, 47], "600 K": [0.059, 0.59, 5.6, 46], "900 K": [0.056, 0.53, 5.1, 43]}, "third": {"300 K": [0.031, 0.33, 4.2, 39], "600 K": [0.04, 0.4, 4.2, 37], "900 K": [0.042, 0.39, 3.9, 34]}}, "undoped_seebeck_coefficient_microvolt_per_K": {"600 K": -304, "900 K": -213}, "undoped_seebeck_coefficient_with_scattering_by_density_of_states_microvolt_per_K": {"600 K": -564, "900 K": -429}, "undoped_seebeck_coefficient_by_axis_microvolt_per_K": {"best conducting": {"600 K": -405, "900 K": -278}, "second": {"600 K": -291, "900 K": -208}, "third": {"600 K": -176, "900 K": -131}}, "undoped_conductivity_over_relaxation_time_1e18_per_ohm_m_s": {"600 K": 0.00022, "900 K": 0.016}, "undoped_conductivity_over_relaxation_time_by_axis_1e18_per_ohm_m_s": {"best conducting": {"600 K": 0.00025, "900 K": 0.018}, "second": {"600 K": 0.00023, "900 K": 0.016}, "third": {"600 K": 0.00017, "900 K": 0.013}}, "undoped_carriers_of_each_sign_per_cm3": {"600 K": 2500000000000000.0, "900 K": 2e+17}, "fermi_level_above_the_conduction_band_bottom_eV": {"300 K": [-0.07, -0.01, 0.08, 0.29], "600 K": [-0.21, -0.09, 0.04, 0.28], "900 K": [-0.38, -0.2, -0.01, 0.26]}, "conductivity_mass_in_electron_masses": {"300 K": [0.47, 0.47, 0.49, 0.59], "600 K": [0.5, 0.51, 0.52, 0.62], "900 K": [0.55, 0.55, 0.56, 0.65]}, "seebeck_mass_in_electron_masses": {"300 K": [0.98, 1.0, 1.2, 1.3], "600 K": [1.2, 1.2, 1.2, 1.3], "900 K": [1.2, 1.2, 1.2, 1.2]}, "highest_power_factor_over_relaxation_time_1e10_W_per_m_K2_s": {"300 K": 11, "600 K": 32, "900 K": 51}, "doping_at_that_power_factor_per_cm3": {"300 K": 1e+20, "600 K": 3e+20, "900 K": 5e+20}, "seebeck_coefficient_at_that_power_factor_microvolt_per_K": {"300 K": -118, "600 K": -136, "900 K": -153}, "gap_of_these_bands_eV": 1.09}, "structure": {"cell": {"a": 13.66, "b": 3.15, "c": 6.25, "beta": 102.65}, "sites": [["Mg", "2a", 0, 0, 0], ["Mg", "4i", 0.3379, 0, 0.6682], ["Zr", "4i", 0.3354, 0, 0.1729], ["Ti", "2c", 0, 0, 0.5], ["N", "4i", 0.1583, 0, 0.5819], ["N", "4i", 0.1676, 0, 0.0782], ["N", "4i", 0.4985, 0, 0.2684]], "relaxed_in": "r²SCAN", "starting_structure": "a calculated one from the Alexandria database"}, "ground_state": {"method": "r²SCAN", "program": "dft", "energy_above_hull_meV_per_atom": 31, "magnetic_order": "none"}, "notes_on_the_results": {"notes": ["The undoped crystal's own electrons and holes change the coefficient by 10 μV/K or more up to 10¹⁸ per cm³ at 900 K, and the second set's often at heavier doping and lower temperature too. Those values hang on the gap, and on giving electrons and holes the same relaxation time. r²SCAN usually makes a gap too narrow. HSE06 gives these bands a gap of 1.72 eV.", "The bands have a gap of 1.09 eV, against a gap of 1.09 eV without spin–orbit coupling.", "Within 0.3 eV of their bottom, the conduction bands have minima at the zone-boundary point k = (1, 0, 0) (one valley) and at the zone-boundary point k = (0.5, 0.5, 0) (2 valleys, 0.04 eV higher). Here k is in the reciprocal axes of the conventional cell. Valleys with a barrier of under 15 meV between them count as one.", "The undoped values hang on the gap, and the coefficient above all on the assumption that electrons and holes have the same relaxation time. At 600 K they hold only for a perfect crystal, since a real one's defects can outnumber so few carriers. At 600 K the coefficient can be tens of μV/K off, since the sums count no state over 18 kT from the Fermi level. At 300 K the gap is too wide for the sums to give them.", "The remaining notes are on the crystal's structure and ground state.", "At its size, the gap in r²SCAN is typically 20 to 40% too narrow, by our tests, and can be under half the real one."]}, "run_times": {"this_property": ["r²SCAN+SOC single point with band energies, 3 runs (12 atoms, 80 k-points): from 10 s (bands at 82 k-points) to 55 s (bands at 261 k-points) on 16 vCPUs, summing to 83 s.", "BoltzTraP2, band interpolation and Boltzmann transport (12 atoms, 8 bands, 561 irreducible k-points): 7 s on 4 vCPUs (AMD EPYC).", "BoltzTraP2, band interpolation and search for valleys (12 atoms, 8 bands, 561 irreducible k-points): 5 s on 4 vCPUs (AMD EPYC).", "Together these used 23 vCPU-minutes."]}}